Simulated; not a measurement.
{"formula": "YbMoO4Cl", "space_group": "P-1", "property": "lattice thermal conductivity", "of": {"temperature_K": 300}, "method": {"name": "the phonons' Boltzmann equation with three-phonon, four-phonon and isotope scattering but none by spins, and wave-like tunnelling between branches, on forces from r²SCAN", "program": "The DFT code, phono3py 4.13 and FourPhonon 1.3, with our own scripts for the force constants", "known_error": "In our test of r²SCAN near 300 K on 44 crystals that are bonded in three dimensions, it lay typically 13% above single crystals' measured values and 50% above polycrystals', and one in ten was off by a factor of 2. None of those was a metal or a magnet, or held hydrogen."}, "notes": ["The crystal is taken as perfectly ordered, and any mixing of its elements on one kind of site, as in a solid solution, would usually lower the conductivity, and greatly if their masses differ widely.", "The conductivity is a mean over directions, for the perfect lattice as it is at 0 K, whether or not that survives to this temperature.", "The force constants were fitted to the forces in 70 randomly displaced supercells, with Born charges found by perturbation theory with PBEsol+U, on the crystal as relaxed in that, with a U of 4.38 eV on Mo and 5.4 eV on Yb.", "The forces are those of the ferromagnetic state that was calculated, at 0 K. Heat that the spins carry is left out, and so is their scattering of phonons. That scattering would lower the lattice's part, above all where the spins are disordered. In our test at 300 K, MnF₂, MnO and MnTe, and NiO and Fe₂O₃ with a U, came out at 0.7 to 1.4 times their measured conductivities, but Cr₂O₃ at 3.4 times.", "The strongest bonds set the cubic forces' share, which says little of a loosely held atom.", "The carriers' medians are weighted by the heat that each mode carries, and that of the free path needn't be the product of the other two. These medians follow whichever modes still carry the heat, so more scattering can raise them.", "Branches are counted from the lowest at each wavevector.", "The phonons' mesh has 567 wavevectors, and a listed mode's share of the heat is that of all its equivalent wavevectors together. The modes nearest Γ also stand for the longer waves that the mesh misses, so their shares, and those of the lowest frequencies, depend on the mesh. The four-phonon rates are sampled at random, so the lifetime and share of a mode that is scattered mostly that way can be far off.", "Tunnelling between branches is in the conductivity, and is left out of the shares of the heat and of the medians.", "The heat capacity and the diffusivity too are the vibrations' alone.", "Wavevectors q are in the reciprocal axes of the conventional cell.", "The values leave out spin–orbit coupling.", "The remaining notes are on the crystal's structure and ground state.", "r²SCAN binds trivalent Yb too weakly, by about 0.6 eV for each Yb atom beyond its usual error, and divalent YbCl₂ by 0.4, in our tests against measurement. It also puts Yb's filled 4f levels too high, which narrows the gap of a compound of divalent Yb or closes it.", "Beside the open 4f shell of trivalent Ce, Eu or Yb, the gap in r²SCAN usually opens at the 4f levels, and was 4 to 8 times too narrow in our tests on five oxides.", "r²SCAN can choose the wrong magnetic order, or give one to a crystal that really has none."], "caution": "Some of these results are doubtful; see the notes after them.", "values": {"conductivity_W_per_m_K": 2.6, "conductivity_by_axis_W_per_m_K": {"a": 2.6, "b": 2.8, "c": 2.4}, "principal_conductivities_W_per_m_K": [2.3, 2.6, 2.9], "isotopically_pure_conductivity_W_per_m_K": 2.6, "conductivity_in_100_nm_grains_W_per_m_K": 2.0, "conductivity_by_axis_within_one_100_nm_grain_W_per_m_K": {"a": 1.9, "b": 2.1, "c": 1.9}, "frequency_below_which_heat_is_carried_in_100_nm_grains_cm-1": {"50%": 50, "90%": 201}, "percent_of_heat_by_the_lowest_three_branches_in_100_nm_grains": 71, "lattice_thermal_diffusivity_mm2_per_s": 1.3, "isochoric_heat_capacity_MJ_per_m3_K": 1.94, "heat_carriers": {"median_free_path_nm": 24, "median_speed_km_per_s": 2.4, "median_lifetime_ps": 9.3, "percent_of_heat_capacity_that_carries_half_the_heat": 0.92}, "frequency_below_which_heat_is_carried_cm-1": {"50%": 41, "90%": 170}, "percent_of_heat_by_frequency_cm-1": {"0 to 50": 60, "50 to 100": 23, "100 to 150": 6, "150 to 200": 4, "200 to 250": 2, "250 to 300": 1, "over 300": 4}, "percent_of_heat_by_branch": {"1": 27, "2": 33, "3": 19, "4": 2, "5": 1, "6": 1, "7 to 42": 18}, "modes_that_carry_the_most_heat": [{"branch": 2, "at": "q = (0, 1/9, 0)", "equivalent_wavevectors": 2, "frequency_cm-1": 18, "speed_km_per_s": 3.7, "lifetime_ps": 44, "percent_of_heat": 2.6}, {"branch": 2, "at": "q = (1/9, 0, 0)", "equivalent_wavevectors": 2, "frequency_cm-1": 21, "speed_km_per_s": 3.5, "lifetime_ps": 40, "percent_of_heat": 2.3}, {"branch": 3, "at": "q = (0, 1/9, 0)", "equivalent_wavevectors": 2, "frequency_cm-1": 30, "speed_km_per_s": 4.9, "lifetime_ps": 21, "percent_of_heat": 2.2}, {"branch": 2, "at": "q = (0, 0, 1/7)", "equivalent_wavevectors": 2, "frequency_cm-1": 17, "speed_km_per_s": 2.4, "lifetime_ps": 59, "percent_of_heat": 1.9}, {"branch": 3, "at": "q = (1/9, 0, 0)", "equivalent_wavevectors": 2, "frequency_cm-1": 29, "speed_km_per_s": 4.4, "lifetime_ps": 19, "percent_of_heat": 1.8}, {"branch": 1, "at": "q = (0, 1/9, 0)", "equivalent_wavevectors": 2, "frequency_cm-1": 14, "speed_km_per_s": 2.5, "lifetime_ps": 65, "percent_of_heat": 1.7}, {"branch": 1, "at": "q = (0, 0, 1/7)", "equivalent_wavevectors": 2, "frequency_cm-1": 14, "speed_km_per_s": 2.1, "lifetime_ps": 69, "percent_of_heat": 1.5}, {"branch": 3, "at": "q = (1/9, 1/9, 0)", "equivalent_wavevectors": 2, "frequency_cm-1": 40, "speed_km_per_s": 4.9, "lifetime_ps": 13, "percent_of_heat": 1.5}], "heat_capacity_weighted_anharmonic_linewidth_percent_of_frequency": 2.9, "cubic_forces_at_classical_thermal_displacements_percent_of_harmonic": 14, "four_phonon_percent_of_heat_carrying_phonons_scattering": 16, "tunnelling_percent_of_conductivity": 10}, "structure": {"cell": {"a": 5.9, "b": 6.506, "c": 6.856, "alpha": 73.89, "beta": 77.69, "gamma": 70.92}, "sites": [["Yb", "2i", 0.2424, 0.2006, 0.3657], ["Mo", "2i", 0.3815, 0.356, 0.7643], ["O", "2i", 0.0944, 0.5201, 0.6989], ["O", "2i", 0.3608, 0.251, 0.0292], ["O", "2i", 0.4197, 0.4775, 0.3077], ["O", "2i", 0.475, 0.1312, 0.63], ["Cl", "2i", 0.0007, 0.9652, 0.2716]], "relaxed_in": "r²SCAN", "starting_structure": "a calculated one from the Materials Project"}, "ground_state": {"method": "r²SCAN", "program": "dft", "energy_above_hull_meV_per_atom": 0, "magnetic_order": "ferromagnetic", "kind_of_order_is_decided_in_this_method": false}, "notes_on_the_results": {"notes": ["The direction of the lowest principal value lies 17° from c.", "The conductivity would be 18% higher without four-phonon scattering, and 1% lower in the relaxation-time approximation.", "Our own correction for the longest sound waves, which phono3py's mesh samples poorly, gives 13% of the conductivity.", "The grains' walls are taken to scatter every phonon. The conductivity in grains includes 0.26 W/(m K) of tunnelling, which was calculated again with the walls' scattering added to the modes' widths. The values by axis within one grain include tunnelling.", "Tunnelling isn't calculated again for the mean values without four-phonon scattering and with one isotope of each element, but is held at 0.26 W/(m K).", "By the fitted force constants, the lowest optical mode at Γ is 62 cm⁻¹, with 41% of its kinetic energy on Cl, 29% on Yb and 24% on O; and the lowest mode of the waves that double the cell, at q = (0, 0, 1/2), is 39 cm⁻¹, with 50% of its kinetic energy on Yb, 20% on Mo, 15% on Cl and 15% on O. Under 40 cm⁻¹ the fit can be off by tens of cm⁻¹, and can hide a weak instability. A mode can be low because its atoms are heavy, so these shares needn't show which atom is held most loosely.", "The fitted force constants give no imaginary phonon.", "Its harmonic spectrum, by frozen waves, isn't settled, since shifts of the atoms by about 0.003 Å changed the energy or the moments by more than harmonic forces allow. So its stability isn't known, and the same may have spoilt the numbers here.", "The remaining notes are on the crystal's structure and ground state.", "The crystal's relaxation began in space group C2/m with 14 atoms in the primitive cell, and didn't keep that symmetry.", "Learned potentials relaxed some other structures of this formula and put them higher, and DFT didn't calculate them, so one may still be lower.", "The magnetic order is undecided, since the lowest states are too close to rank with confidence."]}, "run_times": {"this_property": ["Drawing of randomly displaced supercells: 4 s on 4 vCPUs (AMD EPYC).", "r²SCAN single point, 74 runs (spin-polarised): from 47 s (84 atoms, 4 k-points) to 4.7 min (140 atoms, 8 k-points) on 16 vCPUs (AMD EPYC), summing to 3.0 h.", "PBEsol+U single point, 5 runs (spin-polarised): from 18 s (28 atoms, 24 k-points) to 2.8 min (28 atoms, 128 k-points) on 16 vCPUs (AMD EPYC), summing to 7.2 min.", "PBEsol+U search for the lowest filling of the orbitals (28 atoms, 8 k-points, spin-polarised, light settings): 11 min on 4 vCPUs (AMD EPYC).", "PBEsol+U relaxation (28 atoms, 48 k-points, spin-polarised, 7 steps): 5.8 min on 16 vCPUs (AMD EPYC).", "PBEsol+U single point with band energies, 2 runs (14 atoms, 192 k-points, spin-polarised): 43 s (bands at 44 k-points) and 82 s (bands at 302 k-points) on 16 vCPUs (AMD EPYC).", "PBEsol+U DFPT permittivity and Born charges with their ground state (14 atoms, 96 k-points, spin-polarised): 11 min on 16 vCPUs (AMD EPYC).", "phono3py and FourPhonon, phonon Boltzmann transport with three-phonon scattering and randomly sampled four-phonon processes, after a fit of force constants to given forces (14 atoms, 567 three-phonon q-points): 9.4 min on 16 vCPUs (AMD EPYC).", "Together these used 59 vCPU-hours."]}}